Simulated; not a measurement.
{"formula": "C12H12N2Te2", "space_group": "P-1", "property": "effective masses", "method": {"name": "r²SCAN+rVV10 without spin–orbit coupling or phonons, as the bare bands' conductivity masses, averaged over each edge's carriers at 300 K", "program": "The DFT code and BoltzTraP2 26.3.1", "known_error": "We have no test on crystals of molecules, whose masses depend strongly on the functional, and whose real carriers often hop as small polarons."}, "notes": ["A carrier's mass is the harmonic mean over directions.", "The distance to the next band is the least at one k-point, among the states within 0.1 eV of the edge.", "Spin–orbit coupling on its heavy atoms can change the masses markedly.", "Coordinates of k are in the reciprocal axes of the conventional cell."], "caution": "The crystal's structure or ground state is in some doubt; see the notes after the results.", "values": {"electron_mass_mₑ": 1.6, "electron_masses_by_direction_mₑ": {"at 2° from a": 0.63, "at 15° from the normal to the ab plane": 6.3, "at 12° from the normal to the ac plane": 7.3}, "electron_density_of_states_mass_mₑ": 2.3, "effective_density_of_conduction_states_at_300_K_per_cm3": 9e+19, "conduction_bottom_at": "zone-boundary point k = (0.5, 0, 0.5)", "distance_to_the_next_conduction_band_eV": 0.7, "hole_mass_mₑ": 1.4, "hole_masses_by_direction_mₑ": {"along [101]": 0.66, "at 9° from [10−1]": 2.0, "at 3° from the normal to the ac plane": 10}, "hole_density_of_states_mass_mₑ": 3.3, "effective_density_of_valence_states_at_300_K_per_cm3": 1.5e+20, "valence_top_at": "near k = (0.5, 0.21, 0.43)", "distance_to_the_next_valence_band_eV": 1.29}, "structure": {"cell": {"a": 6.725, "b": 7.425, "c": 7.666, "alpha": 63.83, "beta": 67.42, "gamma": 87.57}, "sites": [["C", "2i", 0.0222, 0.1783, 0.1352], ["C", "2i", 0.0616, 0.7147, 0.0179], ["C", "2i", 0.074, 0.3358, 0.7723], ["C", "2i", 0.2832, 0.2854, 0.7209], ["C", "2i", 0.2852, 0.6587, 0.958], ["C", "2i", 0.3509, 0.183, 0.8838], ["H", "2i", 0.0148, 0.4156, 0.6493], ["H", "2i", 0.3108, 0.5833, 0.858], ["H", "2i", 0.3113, 0.5551, 0.0989], ["H", "2i", 0.3912, 0.3246, 0.558], ["H", "2i", 0.4111, 0.7925, 0.8681], ["H", "2i", 0.5137, 0.1422, 0.8513], ["N", "2i", 0.2223, 0.1284, 0.088], ["Te", "2i", 0.1732, 0.915, 0.5372]], "relaxed_in": "r²SCAN+rVV10", "starting_structure": "a measured one from the Crystallography Open Database"}, "ground_state": {"method": "r²SCAN+rVV10", "program": "dft", "energy_above_hull_meV_per_atom": 209, "magnetic_order": "none"}, "notes_on_the_results": {"notes": ["The valence band comes within 0.02 eV of its top at the zone-boundary point k = (0.5, 0, 0.5) too.", "The remaining notes are on the crystal's structure and ground state.", "In our tests on crystals of molecules, so narrow a gap in r²SCAN+rVV10 was typically 25 to 40% narrower than HSE06's, which may itself be too narrow."]}, "run_times": {"this_property": ["r²SCAN+rVV10 single point with band energies, 6 runs (28 atoms, 36 k-points): from 6 s (bands at 1 k-point) to 16 s (bands at 320 k-points) on 16 vCPUs (AMD EPYC), summing to 70 s.", "BoltzTraP2, band interpolation and Boltzmann transport (28 atoms, 2 bands, 609 irreducible k-points): 8 s on 4 vCPUs (AMD EPYC).", "Together these used 19 vCPU-minutes."]}}